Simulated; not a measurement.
{"step": "SiClCH2CHCH2* → SiCH2CHCH2* + Cl*", "face": "CoSi(100)", "about": "Part of a network of reactions for the thermal atomic layer deposition of CoSi on itself. The slab was cut from the crystal at rev-vdW-DF2's lattice (a = 4.419 Å), and is 7.5 Å thick, with its lowest 50% of atoms held and Co and Si outermost. In rev-vdW-DF2 it had the lowest surface energy, by only 1 to 3%, of 29 endings of 6 low-index faces that aren't polar, each in its smallest cell, at chemical potentials midway between those of the film's equilibria with its two neighbouring solids. In rev-vdW-DF2's tests of this slab with Cl, CO and an adatom, a finer k-mesh than the energies' moved an energy of adsorption by up to 0.008 eV (0.5%), a wider cell (where the site was the same) by 0.005 eV (0.3%), and more held layers by 0.01 eV (0.7%), where the percentages are of those energies' mean size. The clean slab has no moment in rev-vdW-DF2, but r²SCAN+rVV10 has a magnetic state that is 20 meV an atom lower, which isn't used.", "method": "Plane-wave PAW DFT in our DFT code. rev-vdW-DF2 made the structures and vibrations, from starts that learned potentials proposed, and r²SCAN+rVV10, optB88-vdW and RPBE are single points on those structures. optB88-vdW is close kin to rev-vdW-DF2, so their agreement shows little, and RPBE has no dispersion, so it binds large fragments too weakly. A star marks what is adsorbed. Each fragment is alone in its cell on a clean face, where a film that grows is crowded and rough. Energies are electronic, with no zero-point energy unless they say so. The slab is Co48Si48, with its lowest 48 atoms held, in a cell of 1.17 nm² by 25 Å, with a dipole correction. Its k-mesh is 2×2 shifted for structures and 3×3 for energies, which are extrapolated from a Gaussian smearing of 0.2 eV. Each energy had a search for lower electronic states. rev-vdW-DF2's also tested for a magnet, and the other methods have spin only where it found one. Wavenumbers are with the slab held still, so by the reduced mass the stretch of a bond to one of its atoms is too low, by up to about half where that atom is much the lighter. Reactants and products are each at their lowest found, and apart, from runs that aren't among those timed here. Atoms count as bonded within 1.22 times the sum of their covalent radii plus 0.1 Å, and hollows of different stacking aren't told apart.", "search": "The learned potential PET-MAD began 18 scans and 40 guesses with the bonds half made, and refined the lowest, which it also tried at 24 other places. Another learned potential climbed from 32 copies of the lowest tops. DFT tried 4 of the lowest paths, and a lower one may exist. Moves between sites and conformers are taken to be faster than the step. One calculator jumped between all these structures, which is the likely cause of any warning on its trajectory's energy.", "known_errors": ["Against 15 barriers of small molecules on Ru, Rh, Ir and NiAl, derived from measurements (three are those of functionals that match molecular beams, one of them RPBE), the mean absolute error was 0.41 eV (46% of the mean size) in rev-vdW-DF2, 0.50 (55%) in r²SCAN+rVV10, 0.35 (39%) in optB88-vdW and 0.16 (18%) in RPBE. On average rev-vdW-DF2 put the 7 from the gas 0.56 eV (77%) too low, the 5 splittings on the surface 0.29 eV (31%) too low and the 3 recombinations 0.28 eV (22%) too high. In rev-vdW-DF2, 29 differences between them of over 0.2 eV (0.87 on average) were 58% off, and 86% had the right sign. So rev-vdW-DF2 missed our pass mark (0.2 eV and 25%, with differences under 50% off and 85% right in sign). RPBE met it. Trends between faces are barely tested. No measured case had a halogen, a precursor or a large ligand, or was on Mo or a silicide.", "A random 162 steps were searched again on PET-MAD alone, about three times as hard and from another seed. In rev-vdW-DF2 its top was over 0.1 eV lower (about 14% of a typical barrier) in 24, and that much higher in 11. Only 10 of the lower ones were converged saddles that lead to the products, and those were at most 0.5 eV lower.", "As a test of the program alone, VASP made r²SCAN+rVV10 single points on the same structures for 1099 steps of smaller fragments without spin. Its barriers differed from our DFT code's by a mean 0.004 eV (0.6% of their mean size), and by at most 0.03."], "outcome": "The top is a saddle that was converged on DFT's forces, with a negative curvature along its mode. DFT relaxations from its two sides gave the structures before and after it. Those could stop at 0.05 eV/Å, so either may be a shelf and no true minimum.", "top_above_the_reactants_eV": {"rev-vdW-DF2": 0.39, "r²SCAN+rVV10": 0.42, "optB88-vdW": 0.37, "RPBE": 0.37, "range": "0.05 eV, 13% of their mean size (0.05 eV without RPBE)"}, "reaction_energy_eV": {"rev-vdW-DF2": 0.28, "r²SCAN+rVV10": 0.32, "optB88-vdW": 0.29, "RPBE": 0.18, "range": "0.14 eV, 52% of their mean size (0.04 eV without RPBE)", "signs": "agree"}, "rates": {"about": "By transition-state theory, at kT/h over the highest in free energy of the top and the two sides, with no tunnelling, diffusion or count of equivalent paths. Where two fragments meet, a constant is per site, and is to be multiplied by both coverages. The adsorbate's atoms vibrate harmonically on a rigid slab, with imaginary modes and those under 50 cm⁻¹ raised to that, which understates the entropy of what is loosely bound.", "°C": [200, 300, 400], "forward": {"rev-vdW-DF2_zero_point_change_to_the_top_eV": -0.01, "rev-vdW-DF2_prefactor_over_the_top_at_300_°C_per_s": "8.7e+12", "log10_rate_constant_per_s": {"rev-vdW-DF2": [8.9, 9.6, 10.1], "r²SCAN+rVV10": [8.5, 9.3, 9.9], "optB88-vdW": [9.1, 9.8, 10.3], "RPBE": [9.1, 9.8, 10.3], "range": [0.6, 0.5, 0.4], "range_without_RPBE": [0.6, 0.5, 0.4]}}, "backward": {"rev-vdW-DF2_zero_point_change_to_the_top_eV": 0.0, "rev-vdW-DF2_prefactor_over_the_top_at_300_°C_per_s": "5.2e+12", "log10_rate_constant_per_s": {"rev-vdW-DF2": [11.5, 11.8, 11.9], "r²SCAN+rVV10": [11.7, 11.9, 12.0], "optB88-vdW": [11.9, 12.0, 12.1], "RPBE": [10.6, 11.0, 11.3], "range": [1.3, 1.0, 0.8], "range_without_RPBE": [0.4, 0.2, 0.2]}}}, "in_rev-vdW-DF2": {"apart": {"SiClCH2CHCH2*": "C to 1 Co (×2); Si to 2 Co and 3 Si; Cl to 1 Co", "SiCH2CHCH2*": "C to 1 Co (×2); Si to 2 Co and 3 Si", "Cl*": "Cl to 1 Co and 1 Si"}, "along_the_path": {"before": {"eV_against_the_top_on_the_structures_mesh": -0.3, "parting_Si9–Cl10_Å": 2.37, "bonded": "C to 1 Co (×2); Si to 2 Co and 3 Si; Cl to 1 Co"}, "top": {"eV_against_the_top_on_the_structures_mesh": 0.0, "parting_Si9–Cl10_Å": 3.83, "bonded": "C to 1 Co (×2); Si to 2 Co and 2 Si; Cl to 1 Co"}, "after": {"eV_against_the_top_on_the_structures_mesh": -0.02, "parting_Si9–Cl10_Å": 3.96, "bonded": "C to 1 Co (×2); Si to 2 Co and 2 Si; Cl to 1 Co and 1 Si"}}, "at_the_top": {"bonds_to_the_slab_Å": {"C1–Co(s)": [2.11], "C4–Co(s)": [2.19], "Si9–Co(s)": [2.22, 2.25], "Si9–Si(s)": [2.4, 2.88], "Cl10–Co(s)": [2.25]}, "own_bonds_Å": {"C1–C4": 1.4, "C4–C6": 1.51, "C6–Si9": 1.91}, "bader_charge_e": -0.26, "bader_charges_e": {"C1": -0.14, "C4": -0.1, "C6": -0.63, "Si9": 0.95, "Cl10": -0.56}, "work_function_eV": {"clean": 4.79, "with_it": 4.65}, "d_band_centre_of_the_bonded_atoms_when_clean_eV": -1.12, "largest_move_of_a_slab_atom_Å": 0.25, "wavenumbers_cm-1": "43i 61 98 109 133 195 210 238 278 339 404 445 653 701 760 863 895 950 1012 1094 1140 1218 1353 1386 1466 2951 3006 3009 3042 3093", "structure_Å": "C1 0.00 0.00 2.20; H2 -1.06 -0.06 2.48; H3 0.58 -0.89 2.44; C4 0.65 1.25 2.21; H5 1.74 1.25 2.23; C6 -0.02 2.51 2.69; H7 0.71 3.27 3.00; H8 -0.69 2.32 3.54; Si9 -1.07 3.20 1.25; Cl10 -0.51 6.87 2.15; Co(s) 0.21 0.56 0.18; Co(s) -0.33 3.02 -0.87; Si(s) -1.39 5.27 -0.73; Si(s) -2.01 1.41 -0.05; Co(s) -2.83 3.65 -0.02; Co(s) 0.23 6.71 0.03"}}, "run_times": ["a search for a fragment's poses with the learned potential PET-MAD (106 atoms): 1,023 s on 16 vCPUs (AMD EPYC).", "a search for a step's saddles with the learned potential PET-MAD (106 atoms): 951 s on 16 vCPUs (AMD EPYC).", "rev-vdW-DF2 search for a saddle and its ends in our DFT code, with the learned potential PET-MAD choosing the steps, 2 runs (106 atoms): 718 to 1,333 s each on 16 vCPUs (AMD EPYC).", "rev-vdW-DF2 relaxation of a slab in our DFT code (96 atoms): 26 s on 16 vCPUs (AMD EPYC).", "rev-vdW-DF2 single point on a slab in our DFT code, with a search for lower electronic states, 3 runs (96 to 106 atoms): 18 to 656 s each on 16 vCPUs (AMD EPYC).", "r²SCAN+rVV10 single point on a slab in our DFT code, with a search for lower electronic states, 2 runs (96 to 106 atoms): 173 to 215 s each on 16 vCPUs (AMD EPYC).", "optB88-vdW single point on a slab in our DFT code, with a search for lower electronic states, 2 runs (96 to 106 atoms): 42 to 75 s each on 16 vCPUs (AMD EPYC).", "RPBE single point on a slab in our DFT code, with a search for lower electronic states, 2 runs (96 to 106 atoms): 36 to 88 s each on 16 vCPUs (AMD EPYC).", "searches for saddles and their ends with a learned potential, and not DFT (106 atoms): 12 s on one shared H100.", "rev-vdW-DF2 force constants of an adsorbate by finite differences in our DFT code, 2 runs (106 atoms): 677 to 794 s each on 16 vCPUs (AMD EPYC)."]}